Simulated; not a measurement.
{"formula": "KLiNd2Mo4O16", "space_group": "C2/c", "property": "elastic stiffness", "method": {"name": "r²SCAN, from the stresses under small strains with the atoms relaxed, at 0 K", "program": "our DFT code", "known_error": "In our tests of r²SCAN on semiconductors and insulators without moments, the bulk modulus was typically 6% from the measured one (167 crystals), and the shear modulus 4%, mostly too high (57)."}, "notes": ["The remaining notes are on the crystal's structure and ground state.", "Nd is calculated as trivalent, with its 4f electrons held in the core, so their moment and levels are left out. Its PAW file is pslibrary's, regenerated with an added f projector that was set by agreement with VASP.", "The gap in r²SCAN is usually too narrow, but the 4f levels that are left out, above all Pr's and Tb's, can really lie inside a wide gap, and make the real one narrower still."], "caution": "Some of these results are doubtful; see the notes after them.", "values": {"bulk_modulus_GPa": null, "shear_modulus_GPa": null, "young_modulus_GPa": null, "poisson_ratio": null, "elastically_stable": null, "elastic_constants_GPa": null, "density_g_per_cm3": 4.85}, "structure": {"cell": {"a": 5.319, "b": 12.883, "c": 19.481, "beta": 92.83}, "sites": [["K", "4e", 0, 0.0334, 0.25], ["Li", "4e", 0, 0.3129, 0.25], ["Nd", "8f", 0.0007, 0.1466, 0.4659], ["Mo", "8f", 0.0087, 0.2545, 0.6514], ["Mo", "8f", 0.0136, 0.4382, 0.0939], ["O", "8f", 0.1104, 0.4072, 0.3283], ["O", "8f", 0.1303, 0.1383, 0.8257], ["O", "8f", 0.1509, 0.3334, 0.0446], ["O", "8f", 0.1661, 0.2389, 0.57], ["O", "8f", 0.223, 0.4566, 0.6039], ["O", "8f", 0.2311, 0.2921, 0.7153], ["O", "8f", 0.2386, 0.3465, 0.8638], ["O", "8f", 0.246, 0.0193, 0.5396]], "relaxed_in": "r²SCAN", "starting_structure": "a calculated one from the Materials Project"}, "ground_state": {"method": "r²SCAN", "program": "our DFT code", "energy_above_hull_meV_per_atom": 0, "magnetic_order_without_4f_moments": "none"}, "notes_on_the_results": {"notes": ["A strain of about 1% moves atoms by up to 0.16 Å, too far for the stresses to be taken as linear in it, so there are no reliable elastic constants. The crystal is very soft along that motion, or unstable. Atoms of the site Li move furthest, one of them roughly along [20−1], under the strain ε₂ = −1%, ε₄ = +1.5% (x along a and y in the plane of a and b).", "A linear fit to the stresses all the same gives, in GPa, C₁₁ = 82.9, C₁₂ = 34.6, C₁₃ = 25.2, C₂₂ = 111, C₂₃ = 33.3, C₃₃ = 90.2, C₄₄ = 14.5, C₅₅ = 20.4, C₆₆ = 31.3, C₁₅ = 6.9, C₂₅ = 5.1, C₃₅ = 16.4, C₄₆ = −4.9 (atoms relaxed under strains of about 1%, x along a and y in the plane of a and b). Hill's mean of those gives a bulk modulus of 49.0 GPa and a shear modulus of 23.9 GPa. These numbers may be far off, and don't count as results."]}, "run_times": {"this_property": ["Our DFT code, r²SCAN relaxation in a fixed cell for the elastic constants, 8 runs (48 atoms, 40 k-points): from 43 s (7 steps) to 4.7 min (10 steps) on 16 vCPUs, summing to 14 min."]}}